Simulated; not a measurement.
{"material": "amorphous Si₆₄Al₂₁B₁₅ oxynitride with 47% N", "family": "silicate glasses and oxynitrides", "design": {"base": "Si", "second": "B", "second_percent": 15, "third": "Al", "third_percent": 21, "fourth": null, "fourth_percent": 0, "nitrogen": 47}, "nominal_atomic_percent": {"Al": 8.49, "B": 6.06, "N": 28.0, "O": 31.57, "Si": 25.87}, "method": "One cell of this glass, which learned potentials quenched from the melt and DFT then relaxed. One cell's values scatter about the glass's. Springs kept the hot anions from pairing. So fast a quench leaves more disorder than a real glass has, and the composition may really crystallise or unmix. VASP then calculated the cells in r²SCAN+rVV10 at one k-point, without spin. A cell counts as relaxed if no force is over 0.15 eV/Å. A learned potential proposes how the ions follow a strain or a field, and directions in which it slides are pinned. That can leave one cell's modulus a fifth too high. The moduli are Voigt's averages, an upper bound. Neighbours are counted within 1.32 times the cation's usual distance to its three nearest anions, and their means are over the cations. The mean bond length averages each kind of bond's median. The formation energy is from the elements' crystals and molecules, whose runs had their own cutoff and k-meshes, with no correction. The electrons' responses are plain r²SCAN's. The spectrum is of independent electrons on a finer mesh, with the empty bands raised by HSE06's shift. Tauc's line is fitted where α is 30,000 to 200,000 per cm, and no gap is given where it ends well below the cells' lowest transitions. The index is at 633 nm, from ε∞ in a finite field, with that spectrum's dispersion.", "check_against_measurements": {"summary": "Against measurements on dense films and bulk glasses of oxides and oxynitrides, this method's mean error, and its root-mean-square error in a change, were: density 1% low and 5% (45 cases); Young's modulus 18% low and 21% (29 cases); index 1% high and 3% (34 cases); dielectric constant κ 3% low and 37% (76 cases); Tauc gap 13% low and 23% (31 cases, and 1 with no value). Over amorphous materials of all sorts, they were 1% high and 2% for 50 bond lengths, and 1% high and 13% for 53 coordination numbers. No formation energy or thermal conductivity was compared.", "properties": {"density": {"bar": "met", "least_change_taken_as_resolved": "12%"}, "Young's modulus": {"bar": "missed, with an error in a change of 21% (23% among films), against a bar of 11% and 64% for predicting no change", "least_change_taken_as_resolved": "26%"}, "refractive index": {"bar": "missed, with an error in a change of 4.1% among films, against a bar of 3.5% and 19% for predicting no change", "least_change_taken_as_resolved": "7%"}, "dielectric constant κ": {"bar": "missed, with an error in a change of 37% (45% among films), against a bar of 15% and 90% for predicting no change", "least_change_taken_as_resolved": "57%"}, "Tauc gap": {"bar": "missed, with an error in a change of 23%, against a bar of 9% and 39% for predicting no change", "least_change_taken_as_resolved": "26%"}, "mean bond length": {"bar": "missed, with an error in a change of 2.7% among films, against a bar of 2% and 22% for predicting no change", "least_change_taken_as_resolved": "4%"}, "mean coordination number": {"bar": "missed, with an error in a change of 13% (15% among films), against a bar of 10% and 69% for predicting no change", "least_change_taken_as_resolved": "17%"}}}, "caution": "Some of these results are doubtful; see the notes after them.", "atoms_in_the_cell": {"Al": 8, "B": 6, "N": 28, "O": 31, "Si": 26}, "density_g_per_cm3": 2.633, "youngs_modulus_gpa": 137.14, "mean_coordination": 3.85, "mean_bond_length_angstrom": 1.689, "formation_energy_ev_per_atom": -1.97, "bulk_modulus_gpa": 88.447, "shear_modulus_gpa": 55.228, "failures": [], "structure_from_the_learned_potential": {"cubic_cell_side_angstrom": 10.631, "positions_angstrom": {"Al": [[9.235, 0.162, 5.989], [1.974, 4.852, 6.811], [9.367, 4.804, 3.649], [5.552, 5.808, 5.036], [6.556, 10.148, 6.843], [3.556, 5.127, 0.797], [1.741, 6.421, 9.254], [0.251, 1.274, 1.379]], "B": [[6.541, 10.036, 4.389], [10.381, 6.78, 8.04], [8.596, 0.866, 8.097], [5.997, 3.728, 10.486], [2.024, 3.419, 2.379], [1.248, 5.824, 4.361]], "N": [[9.018, 4.295, 7.071], [5.312, 6.386, 8.815], [9.303, 1.77, 7.029], [0.946, 8.749, 2.938], [1.147, 3.21, 6.952], [2.886, 4.603, 2.337], [0.006, 7.039, 9.393], [7.543, 0.255, 5.018], [6.606, 8.48, 7.579], [2.27, 5.322, 5.049], [7.035, 1.702, 2.71], [9.116, 7.136, 7.371], [0.168, 6.089, 3.662], [2.288, 2.884, 3.739], [5.494, 7.037, 3.669], [9.765, 0.362, 2.575], [4.567, 7.118, 6.073], [10.229, 3.292, 9.488], [9.178, 4.313, 2.031], [8.52, 10.119, 7.532], [8.288, 8.412, 9.86], [6.673, 2.745, 5.738], [7.311, 3.573, 0.05], [5.382, 8.98, 10.309], [7.977, 1.439, 9.144], [4.721, 4.102, 10.303], [1.151, 2.89, 1.397], [4.548, 6.645, 0.927]], "O": [[5.609, 0.884, 7.32], [9.162, 1.831, 0.813], [10.523, 10.217, 5.082], [4.9, 0.694, 1.151], [3.16, 5.027, 8.092], [8.806, 2.797, 4.621], [6.618, 5.326, 1.977], [1.766, 0.772, 7.933], [2.346, 0.896, 5.472], [8.461, 5.619, 4.881], [4.72, 4.355, 4.589], [1.896, 5.014, 10.421], [7.498, 10.364, 0.936], [5.717, 9.382, 5.285], [3.725, 2.551, 6.702], [0.893, 6.123, 7.482], [8.345, 5.884, 10.561], [5.584, 3.731, 7.853], [3.428, 8.873, 4.029], [2.188, 0.348, 2.913], [3.382, 0.132, 9.8], [9.254, 8.42, 3.548], [3.021, 7.535, 9.564], [3.28, 9.25, 1.383], [6.734, 5.939, 6.534], [0.875, 0.478, 10.573], [6.955, 7.854, 1.496], [6.093, 9.973, 3.112], [2.225, 2.562, 9.647], [10.011, 7.312, 1.281], [4.497, 1.298, 3.751]], "Si": [[5.552, 0.811, 2.599], [8.307, 3.01, 6.237], [2.224, 1.848, 6.795], [5.85, 6.768, 2.028], [2.847, 1.347, 4.011], [2.49, 9.356, 2.783], [4.574, 7.42, 10.052], [1.133, 3.504, 10.426], [10.266, 3.179, 7.736], [9.333, 7.157, 10.463], [4.227, 10.07, 0.33], [8.196, 8.505, 8.15], [7.393, 1.9, 4.363], [2.014, 0.937, 9.541], [10.271, 9.738, 3.578], [8.642, 2.603, 10.074], [8.42, 5.826, 6.48], [5.696, 7.116, 7.327], [3.239, 4.323, 3.975], [4.657, 4.782, 8.695], [8.314, 0.812, 1.812], [7.026, 8.939, 0.293], [5.358, 2.411, 6.894], [7.953, 4.849, 1.141], [10.411, 7.511, 2.797], [4.692, 8.116, 4.703]]}}, "structure_relaxed_by_dft": {"cubic_cell_side_angstrom": 10.619, "positions_angstrom": {"Al": [[9.224, 0.169, 5.978], [1.986, 4.854, 6.812], [9.302, 4.704, 3.666], [5.562, 5.807, 5.036], [6.55, 10.121, 6.828], [3.545, 5.127, 0.8], [1.74, 6.419, 9.242], [0.263, 1.255, 1.385]], "B": [[6.559, 10.032, 4.366], [10.367, 6.78, 8.044], [8.571, 0.871, 8.082], [5.986, 3.72, 10.495], [2.012, 3.422, 2.38], [1.229, 5.787, 4.371]], "N": [[9.007, 4.305, 7.073], [5.317, 6.371, 8.824], [9.285, 1.782, 6.999], [0.95, 8.705, 2.952], [1.144, 3.209, 6.927], [2.862, 4.624, 2.341], [0.013, 7.051, 9.394], [7.561, 0.275, 4.976], [6.599, 8.469, 7.585], [2.28, 5.333, 5.052], [7.03, 1.719, 2.689], [9.106, 7.133, 7.369], [0.134, 6.018, 3.681], [2.287, 2.884, 3.742], [5.497, 7.034, 3.666], [9.753, 0.341, 2.57], [4.571, 7.117, 6.066], [10.22, 3.291, 9.477], [9.161, 4.281, 2.018], [8.505, 10.111, 7.514], [8.288, 8.413, 9.857], [6.67, 2.748, 5.715], [7.303, 3.568, 0.048], [5.382, 8.978, 10.295], [7.968, 1.447, 9.13], [4.704, 4.086, 10.307], [1.138, 2.886, 1.404], [4.534, 6.652, 0.935]], "O": [[5.614, 0.879, 7.286], [9.168, 1.817, 0.803], [10.524, 10.217, 5.081], [4.886, 0.715, 1.14], [3.175, 5.015, 8.085], [8.805, 2.87, 4.591], [6.604, 5.317, 1.955], [1.747, 0.773, 7.919], [2.367, 0.879, 5.472], [8.409, 5.593, 4.874], [4.725, 4.355, 4.581], [1.893, 5.013, 10.406], [7.486, 10.363, 0.929], [5.75, 9.368, 5.274], [3.721, 2.556, 6.69], [0.897, 6.103, 7.5], [8.345, 5.877, 10.531], [5.591, 3.711, 7.857], [3.448, 8.893, 4.021], [2.156, 0.348, 2.907], [3.383, 0.127, 9.766], [9.25, 8.39, 3.584], [3.023, 7.533, 9.543], [3.276, 9.256, 1.377], [6.719, 5.928, 6.552], [0.873, 0.464, 10.559], [6.954, 7.851, 1.497], [6.075, 9.978, 3.099], [2.228, 2.555, 9.644], [9.987, 7.287, 1.307], [4.485, 1.297, 3.739]], "Si": [[5.546, 0.829, 2.584], [8.294, 3.032, 6.232], [2.217, 1.846, 6.78], [5.844, 6.765, 2.026], [2.836, 1.344, 4.003], [2.483, 9.342, 2.78], [4.572, 7.417, 10.046], [1.13, 3.498, 10.421], [10.258, 3.183, 7.725], [9.331, 7.16, 10.464], [4.226, 10.069, 0.32], [8.189, 8.499, 8.146], [7.401, 1.923, 4.336], [2.01, 0.93, 9.526], [10.268, 9.711, 3.583], [8.634, 2.604, 10.064], [8.403, 5.83, 6.473], [5.682, 7.108, 7.334], [3.236, 4.329, 3.972], [4.666, 4.767, 8.7], [8.312, 0.811, 1.804], [7.021, 8.933, 0.291], [5.355, 2.41, 6.876], [7.949, 4.846, 1.131], [10.396, 7.462, 2.828], [4.697, 8.112, 4.699]]}}, "notes_on_the_results": {"known_limit": "Over the 6 cells of amorphous Si₆₄Al₂₁B₁₅ oxynitride with 47% N, 6 of the 37 B atoms have only two neighbours. The learned potential's fast quench often leaves such atoms, so boron's coordination here, and the properties that depend on it, needn't be a real glass's."}, "run_times": ["melt and quench on the learned potential PET-MAD-S 1.6 (with VASP's single points, to correct its pressure), 6 runs (99 to 104 atoms): 2,758 to 9,172 s each on 4 vCPUs (AMD EPYC, Intel Xeon).", "r²SCAN+rVV10 relaxation in VASP, 6 runs (99 to 104 atoms): 303 to 426 s each on 16 vCPUs (AMD EPYC).", "r²SCAN response to a field in VASP, 4 runs (99 to 104 atoms): 554 to 1,189 s each on 16 vCPUs (AMD EPYC, Intel Xeon).", "r²SCAN+rVV10 force constants in VASP, 4 runs (99 to 104 atoms): 430 to 981 s each on 16 vCPUs (AMD EPYC, Intel Xeon).", "r²SCAN+rVV10 elastic constants in VASP, 6 runs (99 to 104 atoms): 610 to 1,594 s each on 16 vCPUs (AMD EPYC, Intel Xeon).", "HSE06 levels in VASP, 4 runs (99 to 104 atoms): 75 to 137 s each on 16 vCPUs (AMD EPYC, Intel Xeon).", "r²SCAN optical spectrum in VASP, 4 runs (99 to 104 atoms): 445 to 657 s each on 16 vCPUs (AMD EPYC).", "r²SCAN response to a field in VASP (again, by damped steps, as the Born charges had missed their sum rule) (104 atoms): 1,500 s on 16 vCPUs (AMD EPYC)."]}